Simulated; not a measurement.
{"formula": "IrGaAl4", "space_group": "I4_1/amd", "property": "Mössbauer parameters", "of": {"nucleus": "193Ir"}, "method": {"name": "r²SCAN", "program": "our DFT code", "known_error": "These runs use's own PAW data, which differ from the ground state's."}, "notes": ["Spin–orbit coupling is left out, which can move the gradients at and beside Ir. In our tests it moved some heavy elements' by next to nothing, and Bi's in Bi₂Se₃ by over half."], "values": {"sites": {"Ir": {"isomer_shift_mm_per_s": 1.25, "quadrupole_splitting_mm_per_s": 0.06, "Vzz_1e21_V_per_m2": 0.4, "asymmetry": 0, "Vzz_axis": "along c"}}}, "structure": {"origin_choice": 2, "cell": {"a": 5.962, "c": 11.786}, "sites": [["Ir", "4a", 0, 0.75, 0.125], ["Ga", "4b", 0, 0.25, 0.375], ["Al", "16f", 0.233, 0, 0]], "relaxed_in": "r²SCAN", "starting_structure": "a calculated one from the Alexandria database"}, "ground_state": {"method": "r²SCAN", "program": "our DFT code", "energy_above_hull_meV_per_atom": 14, "magnetic_order": "none"}, "repeats": [{"of": "a Mössbauer calculation", "report": ["Mössbauer parameters of ¹⁹³Ir, by VASP in r²SCAN, for the crystal at rest and without moments. Every atom is held where it was in our DFT code's calculation of the quadrupole splitting.", "Ir: quadrupole splitting +0.10 mm/s, from Vzz = +0.65 along c and η = 0.", "Vzz is in 10²¹ V/m², and the splitting is for Q = +751 mb.", "Spin–orbit coupling is left out, which can move the gradients at and beside Ir.", "By ABINIT in r²SCAN, with every atom held where it was in our DFT code's calculation, the isomer shift of ¹⁹³Ir is +1.25 mm/s at Ir. ABINIT freezes the core electrons, so it has a straight-line calibration of its own, which misses 7 measured sites by 0.18 mm/s on average.", "ABINIT's shift is for our DFT code's structure, and comes from a line of its own, fitted to nearly the same measured crystals. The number of sites follows from the structure, which the repeat holds, so it isn't checked.", "In our repeats of about 150 crystals, VASP's gradients of over 10²¹ V/m² at Os to Hg differed in size from those of our DFT code by a median 19%, and were the larger four times in five."]}], "notes_on_the_results": {"notes": ["The parameters are for atoms at rest. Velocities are for the γ ray of 73 keV. The splitting has the sign of eQVzz, for the ground level's tabulated quadrupole moment Q of +751 mb (Stone, IAEA, INDC(NDS)-0833, 2021).", "By Löwdin's projections in our DFT code, Ir's d orbitals hold 8.30 electrons, and dxy + dx²−y² − (dxz + dyz)/2 − dz² is −0.01, with z along the axis of Vzz. These counts move charge from anions to cations, so they compare only between sites with like neighbours, and to about 0.03 electron. A positive imbalance makes Vzz more positive, but uneven p orbitals, which aren't counted, often outweigh it.", "The isomer shift is against Ir metal, from the density at the nucleus by a straight line that is fitted to the measured shifts of 7 sites. So few sites make the known error itself unsure, and five of them are complex ions, which we calculated in salts of our own choice."]}, "run_times": {"this_property": ["Our DFT code, r²SCAN single point with electric field gradients (12 atoms, 972 k-points): 58 s on 4 vCPUs (Intel Xeon).", "Our DFT code, r²SCAN single point with electric field gradients on a coarser k-mesh as a check (12 atoms, 432 k-points): 15 s on 4 vCPUs (Intel Xeon).", "Our DFT code, r²SCAN single point (12 atoms, 432 k-points): 19 s on 4 vCPUs (AMD EPYC).", "Together these used 6.1 vCPU-minutes."]}}